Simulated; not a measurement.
{"material": "amorphous SiO₂/largely crystalline HfO₂ with an oxide layer of 75% Ce and 25% Ac", "family": "dipole layers between amorphous silica and largely crystalline hafnia", "design": {"dopant": "Ac", "codopant": "Ce", "share": 75}, "added_cations_1e14_per_cm2": {"Ac": 1.81, "Ce": 5.44}, "method": "Learned potentials made this structure. NEP89 quenched the two films, and PET-MAD relaxed them, and then, with every mass set to 25 u, melted the middle of the stack at 5000 K, held it at 3200 K for 4.5 ps, cooled it to 1400 K in 9 ps and then to 100 K, and relaxed it. r²SCAN at 500 eV (PAW, Γ point, dipole correction) then relaxed it for up to 12 steps, towards 0.12 eV/Å. Atoms tagged 0 stayed where the potentials put them, and those tagged 2 moved as one body. The undoped stacks' and crystalline oxides' values were calculated beforehand in the DFT code, with the same PAW files. A threshold shift is the vacuum step of a blank, which is the same stack with a layer of HfO₂, less this stack's.", "check_against_measurements": "This method missed its check: for six elements, differences between mean shifts were 0.32 V off, where 0.25 was allowed and predicting no change gives 0.44. That supports a large change's direction, and not its size. The other quantities are unchecked. No measured shift was compared for Ac. No measured shift was compared for Ce.", "limits": "There is no silicon channel, gate metal or fixed charge, and the layer was put at the interface by hand. The potentials have no explicit long-range electrostatics. PET-MAD's energies favour large dipoles more than r²SCAN's do, so it probably exaggerates differences between layers. The slab's free faces can set its gap. The melt's height is fixed by an assumed volume for each oxide, which the added thickness mostly repeats.", "note": "This is one small glass. Its step scatters from glass to glass by 0.6 to 1.2 V, depending on the layer, so only the mean of many is a prediction. A state's shares are as the DFT code divides it among the atoms, and another division would give other shares.", "zero_of_the_shifts": "The blank only adds HfO₂ to HfO₂, which should shift nothing, yet its vacuum step lies 0.26 ± 0.05 V from that of the stack with no layer, for an unknown cause. So the zero of these shifts is unsure by about that much, and those from the blank were mostly more negative than the measured ones.", "threshold_shift_of_all_cells_V": {"mean": -0.595, "standard_error": 0.069, "cells": 121, "mean_from_the_stack_with_no_layer": -0.328}, "r2SCAN": {"vacuum_step_hafnia_less_silica_eV": -1.494, "slab_gap_eV": 1.665, "highest_filled_state_shares": {"Si": 0.01, "O": 0.91, "Hf": 0.03, "Ce": 0.05, "Ac": 0.01}, "lowest_empty_state_shares": {"Si": 0.0, "O": 0.03, "Hf": 0.0, "Ce": 0.97, "Ac": 0.0}, "threshold_shift_V": 0.121, "largest_force_left_eV_per_angstrom": 0.109, "dopants": {"Ac": {"effective_coordination_number": 6.34, "oxygen_bond_angstrom": 2.585, "share_of_its_oxygens_on_Si": 0.29, "share_of_its_oxygens_on_Hf": 0.64}, "Ce": {"effective_coordination_number": 5.36, "oxygen_bond_angstrom": 2.249, "share_of_its_oxygens_on_Si": 0.3, "share_of_its_oxygens_on_Hf": 0.67}}, "Si_O_Si_bridges": 44, "oxygens_on_one_Si": 10, "O_O_bonds": 0}, "structure_from_the_learned_potentials": {"cell_angstrom": [10.5, 10.5, 30.0], "elements": "Si Si Si O Si O Si O O O O Si Si Si Si O O Si O Si Si O O Si O Si O O Si O O Si O Si O Si Si O Si Si Si O O O O O O O O Si O O O O Si O O O O O O O O O O O O O O O O O O Hf Hf O O O O O O O O O Hf O O O O O O O O Hf O O O Hf O Hf O O Hf O Hf Hf Hf O O O Hf O O Hf Hf O O Hf O O Hf Hf O O O Hf Hf O O Hf Hf O Hf O O O O Hf Hf O O Hf O O Ce O O O O Ac Ce O O O O Ce O Ce O O O O Ce Ce Ac O O", "tags": "10111100011101110101110110100110100001000111000001010100100100000101011121111211211122212221211122121122112222222211222211212111121121211212122111111111111111111111111", "positions_angstrom": [[3.051, 7.056, 11.378], [4.583, 10.281, 6.414], [5.715, 7.93, 11.195], [0.823, 1.288, 11.377], [8.339, 7.046, 12.361], [8.132, 3.999, 10.41], [7.96, 3.932, 8.8], [3.571, 0.845, 5.656], [2.392, 4.998, 7.918], [1.986, 2.276, 13.594], [5.978, 6.985, 9.931], [0.828, 5.284, 12.735], [2.43, 1.911, 6.173], [3.549, 9.906, 11.191], [4.758, 2.766, 10.85], [3.115, 0.524, 10.106], [4.439, 0.126, 8.017], [1.714, 2.529, 11.998], [9.932, 1.533, 7.673], [7.056, 4.33, 11.573], [10.055, 0.248, 11.094], [4.534, 7.185, 12.098], [4.771, 2.489, 9.195], [9.731, 0.258, 14.655], [5.514, 4.203, 11.074], [3.667, 1.329, 8.819], [3.203, 6.276, 9.968], [2.744, 3.464, 5.745], [8.448, 7.494, 6.971], [9.201, 0.013, 12.448], [8.287, 9.96, 14.929], [3.612, 7.319, 6.701], [2.027, 6.304, 12.336], [7.721, 10.218, 6.233], [0.664, 5.128, 6.052], [2.115, 6.365, 8.75], [6.062, 6.389, 8.44], [7.301, 3.471, 12.917], [2.249, 4.91, 6.294], [8.604, 1.15, 8.526], [9.87, 1.815, 6.069], [3.175, 2.866, 11.314], [10.489, 9.378, 10.248], [8.994, 7.387, 10.881], [9.361, 3.34, 5.731], [0.924, 1.578, 5.604], [7.606, 2.42, 8.341], [9.434, 7.773, 8.249], [8.337, 8.736, 5.931], [10.052, 7.864, 9.753], [4.711, 6.505, 7.58], [3.754, 9.603, 15.432], [7.852, 10.403, 7.845], [3.418, 10.446, 12.694], [9.651, 4.77, 6.475], [9.295, 4.494, 8.048], [0.759, 6.754, 9.588], [6.132, 10.405, 5.888], [3.072, 6.178, 5.645], [6.279, 4.932, 17.256], [4.128, 8.732, 6.115], [7.008, 7.414, 7.665], [8.808, 6.131, 6.141], [6.715, 4.896, 8.429], [2.352, 7.602, 7.711], [9.306, 1.813, 14.294], [8.712, 0.802, 5.489], [2.592, 8.585, 11.08], [2.51, 1.845, 7.8], [8.996, 0.982, 10.07], [6.994, 8.228, 12.139], [0.851, 3.924, 11.856], [8.753, 1.479, 24.437], [2.183, 3.492, 15.393], [9.222, 3.245, 20.226], [1.411, 7.482, 16.301], [7.181, 6.568, 19.551], [8.722, 3.23, 22.483], [4.219, 3.85, 15.523], [2.351, 4.988, 16.96], [1.068, 8.465, 24.511], [7.584, 1.199, 17.482], [6.623, 8.767, 16.949], [9.751, 1.421, 20.847], [4.877, 4.967, 22.967], [8.756, 8.471, 24.447], [8.72, 10.218, 22.491], [9.912, 8.427, 20.862], [5.997, 3.22, 22.671], [3.507, 1.471, 24.449], [8.725, 6.729, 22.481], [0.85, 3.222, 19.588], [0.752, 6.723, 22.682], [8.398, 9.894, 17.114], [2.397, 8.449, 19.725], [2.22, 5.353, 19.689], [3.508, 8.462, 24.437], [7.466, 6.72, 24.063], [10.377, 6.581, 18.71], [10.132, 4.975, 22.968], [2.78, 1.618, 15.93], [9.955, 10.011, 18.622], [7.461, 3.225, 24.063], [3.473, 6.7, 22.489], [0.769, 4.722, 18.294], [3.644, 10.224, 20.247], [10.133, 8.47, 22.98], [3.467, 10.224, 22.492], [3.468, 3.211, 22.483], [3.506, 4.958, 24.443], [10.133, 1.472, 22.975], [1.066, 1.473, 24.505], [1.063, 4.973, 24.501], [7.464, 10.222, 24.071], [9.048, 6.714, 20.207], [1.128, 4.954, 14.301], [0.745, 3.222, 22.685], [2.217, 10.218, 24.08], [6.317, 8.468, 24.495], [0.746, 10.22, 22.697], [6.082, 4.733, 19.278], [4.328, 5.408, 16.832], [6.312, 4.971, 24.492], [5.067, 9.377, 10.851], [8.753, 4.979, 24.434], [3.421, 6.753, 20.322], [2.525, 0.236, 14.456], [4.771, 10.006, 18.607], [9.253, 4.01, 18.35], [2.216, 6.714, 24.074], [5.895, 8.366, 18.794], [9.977, 0.55, 16.311], [4.876, 1.472, 22.973], [4.843, 8.393, 20.768], [6.314, 1.478, 24.496], [7.262, 3.395, 19.993], [9.493, 8.167, 16.726], [4.884, 8.466, 22.97], [9.038, 10.132, 20.36], [5.992, 10.221, 22.686], [7.52, 9.39, 19.406], [2.217, 3.218, 24.072], [5.998, 6.717, 22.672], [4.463, 3.606, 18.501], [6.836, 4.895, 14.868], [0.645, 10.014, 14.308], [4.737, 5.087, 20.812], [8.228, 7.312, 14.021], [0.575, 3.348, 16.631], [5.809, 8.673, 14.614], [7.246, 1.289, 13.162], [4.576, 6.71, 18.562], [2.418, 1.03, 19.492], [4.575, 1.44, 20.872], [9.932, 6.133, 12.798], [10.075, 6.814, 15.187], [6.982, 2.93, 15.48], [3.035, 2.988, 20.135], [8.816, 5.014, 15.6], [5.656, 1.676, 11.63], [5.153, 6.436, 15.343], [9.826, 5.038, 20.892], [9.012, 2.712, 16.471], [0.969, 8.582, 17.89], [5.14, 1.562, 16.735], [5.843, 0.665, 14.481], [7.287, 5.789, 12.208]]}, "structure_after_r2SCAN": {"cell_angstrom": [10.5, 10.5, 30.0], "elements": "Si Si Si O Si O Si O O O O Si Si Si Si O O Si O Si Si O O Si O Si O O Si O O Si O Si O Si Si O Si Si Si O O O O O O O O Si O O O O Si O O O O O O O O O O O O O O O O O O Hf Hf O O O O O O O O O Hf O O O O O O O O Hf O O O Hf O Hf O O Hf O Hf Hf Hf O O O Hf O O Hf Hf O O Hf O O Hf Hf O O O Hf Hf O O Hf Hf O Hf O O O O Hf Hf O O Hf O O Ce O O O O Ac Ce O O O O Ce O Ce O O O O Ce Ce Ac O O", "tags": "10111100011101110101110110100110100001000111000001010100100100000101011121111211211122212221211122121122112222222211222211212111121121211212122111111111111111111111111", "positions_angstrom": [[3.059, 7.041, 11.35], [4.583, 10.281, 6.414], [5.734, 7.905, 11.163], [0.852, 1.244, 11.266], [8.35, 7.002, 12.336], [8.159, 3.989, 10.403], [7.96, 3.932, 8.8], [3.571, 0.845, 5.656], [2.392, 4.998, 7.918], [2.002, 2.166, 13.477], [6.012, 6.915, 9.949], [0.858, 5.192, 12.62], [2.43, 1.911, 6.173], [3.602, 9.85, 11.132], [4.764, 2.751, 10.837], [3.138, 0.511, 10.112], [4.439, 0.126, 8.017], [1.721, 2.479, 11.899], [9.932, 1.533, 7.673], [7.061, 4.305, 11.538], [10.106, 0.197, 11.028], [4.538, 7.189, 12.085], [4.771, 2.489, 9.195], [9.771, 0.154, 14.178], [5.518, 4.186, 11.058], [3.667, 1.329, 8.819], [3.225, 6.266, 9.944], [2.744, 3.464, 5.745], [8.448, 7.494, 6.971], [9.345, -0.103, 12.434], [8.283, 9.955, 14.674], [3.612, 7.319, 6.701], [2.035, 6.263, 12.287], [7.721, 10.218, 6.233], [0.664, 5.128, 6.052], [2.115, 6.365, 8.75], [6.062, 6.389, 8.44], [7.288, 3.41, 12.854], [2.249, 4.91, 6.294], [8.604, 1.15, 8.526], [9.87, 1.815, 6.069], [3.184, 2.858, 11.269], [10.528, 9.344, 10.192], [9.004, 7.388, 10.877], [9.361, 3.34, 5.731], [0.924, 1.578, 5.604], [7.606, 2.42, 8.341], [9.434, 7.773, 8.249], [8.337, 8.736, 5.931], [10.062, 7.836, 9.738], [4.711, 6.505, 7.58], [3.474, 9.24, 15.455], [7.852, 10.403, 7.845], [3.588, 10.282, 12.675], [9.651, 4.77, 6.475], [9.295, 4.494, 8.048], [0.756, 6.718, 9.586], [6.132, 10.405, 5.888], [3.072, 6.178, 5.645], [6.466, 4.629, 17.058], [4.128, 8.732, 6.115], [7.008, 7.414, 7.665], [8.808, 6.131, 6.141], [6.715, 4.896, 8.429], [2.352, 7.602, 7.711], [9.357, 1.772, 14.028], [8.712, 0.802, 5.489], [2.6, 8.562, 11.027], [2.51, 1.845, 7.8], [8.987, 0.926, 10.074], [6.994, 8.193, 12.131], [0.858, 3.86, 11.71], [8.996, 1.308, 24.19], [2.329, 3.327, 15.219], [9.405, 3.076, 20.019], [1.546, 7.174, 16.022], [7.418, 6.357, 19.307], [8.965, 3.059, 22.236], [4.381, 3.706, 15.344], [2.484, 4.825, 16.783], [1.311, 8.294, 24.264], [7.866, 1.022, 17.402], [6.82, 8.614, 16.763], [9.993, 1.256, 20.605], [5.12, 4.796, 22.72], [8.999, 8.301, 24.2], [8.963, 10.048, 22.244], [10.221, 8.259, 20.62], [6.24, 3.05, 22.424], [3.75, 1.301, 24.202], [8.968, 6.558, 22.235], [1.06, 3.044, 19.388], [0.995, 6.553, 22.435], [8.598, 9.755, 16.774], [2.639, 8.284, 19.414], [2.426, 5.2, 19.47], [3.751, 8.292, 24.19], [7.709, 6.55, 23.816], [10.575, 6.456, 18.422], [10.376, 4.805, 22.722], [2.927, 1.486, 15.804], [10.211, 9.84, 18.304], [7.704, 3.054, 23.816], [3.716, 6.53, 22.242], [0.924, 4.561, 18.107], [3.869, 10.052, 20.008], [10.376, 8.3, 22.733], [3.71, 10.053, 22.246], [3.711, 3.041, 22.236], [3.749, 4.788, 24.196], [10.376, 1.302, 22.728], [1.309, 1.302, 24.259], [1.306, 4.802, 24.254], [7.707, 10.052, 23.824], [9.292, 6.587, 19.949], [1.185, 4.795, 14.166], [0.988, 3.052, 22.438], [2.46, 10.048, 23.834], [6.56, 8.298, 24.248], [0.989, 10.049, 22.45], [6.33, 4.584, 19.094], [4.432, 5.163, 16.77], [6.555, 4.801, 24.246], [5.094, 9.318, 10.706], [8.996, 4.809, 24.187], [3.632, 6.597, 20.094], [2.593, 0.085, 14.376], [5.053, 9.857, 18.422], [9.436, 3.848, 18.157], [2.459, 6.544, 23.827], [6.164, 8.193, 18.61], [10.09, 0.43, 15.927], [5.119, 1.302, 22.726], [5.054, 8.226, 20.543], [6.557, 1.307, 24.249], [7.444, 3.199, 19.797], [9.727, 8.073, 16.455], [5.127, 8.296, 22.724], [9.357, 9.948, 20.069], [6.235, 10.051, 22.44], [7.802, 9.081, 19.314], [2.46, 3.048, 23.825], [6.241, 6.546, 22.426], [4.602, 3.512, 18.304], [6.834, 4.691, 14.781], [0.75, 9.922, 14.034], [4.965, 4.928, 20.587], [8.314, 7.242, 13.98], [0.731, 3.2, 16.449], [5.659, 8.492, 14.532], [7.12, 1.251, 13.266], [4.823, 6.536, 18.366], [2.673, 0.867, 19.204], [4.786, 1.276, 20.631], [9.949, 6.004, 12.703], [10.129, 6.522, 15.069], [7.066, 2.593, 15.265], [3.192, 2.828, 19.944], [8.857, 4.78, 15.441], [5.621, 1.652, 11.646], [5.284, 6.23, 15.299], [10.048, 4.893, 20.625], [9.172, 2.509, 16.238], [1.273, 8.47, 17.489], [5.297, 1.452, 16.748], [5.666, 0.457, 14.514], [7.29, 5.752, 12.195]]}, "run_times": ["melt and quench of 2 cells with the learned potential PET-MAD, 64 runs (167 atoms): 2,176 to 5,663 s each on 4 vCPUs (AMD EPYC, Intel Xeon).", "r²SCAN relaxation, 126 runs (167 atoms): 623 to 8,731 s each on 16 vCPUs (AMD EPYC, Intel Xeon).", "HSE06 single point, 4 runs (167 atoms): 1,169 to 1,828 s each on 16 vCPUs (AMD EPYC, Intel Xeon).", "r²SCAN relaxation, with no result as it passed its time limit: 21,604 s on 16 vCPUs (Intel Xeon)."]}